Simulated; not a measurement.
{"formula": "TaFe2", "space_group": "P6_3/mmc", "property": "a structure, formation energy and energy above competing phases from up to four learned potentials", "method": {"name": "a look by learned potentials, starting from the crystal as relaxed in r²SCAN", "program": "UPET 0.3.1; MACE 0.3.16; ASE 3.30", "run_in": "the learned potential PET-OMATPES", "as_run": ["Learned potentials relaxed the crystal again, with its symmetry kept, so the structure and all values here come from their relaxations and not from DFT's. They give no moments and no gap. This is PET-OMATPES's structure."], "in_general": "Up to four learned potentials, and not DFT, relax the crystal, its elements and its likeliest competing phases: PET-MAD 1.6 and PET-OMATPES, which learned r²SCAN, and PET-OMat and MACE-MPA-0, which learned PBE. The first that suits it gives the values. None has dispersion or tells magnetic orders apart. For nine in ten dense, nonmagnetic crystals, volume was within 1% of r²SCAN's, and energy above competing phases within 25 meV per atom. ASE relaxes each structure, and our own scripts compare their energies. A gas is taken as a solid, with a fixed correction to r²SCAN's gas in the potentials that learned that functional.", "caveats": ["In our tests against r²SCAN, PET-OMATPES's formation energies were typically 0.1 eV too high for each Fe (with a scatter of 0.15)."]}, "notes": ["potential | learned from | space group | volume (Å³ per atom) | formation energy (eV per atom) | height above the lowest mixture (meV per atom) | height above the formula's lowest other listed structure (meV per atom)", "In our tests against r²SCAN, PET-OMATPES's formation energies were typically 0.1 eV too high for each Fe (with a scatter of 0.15).", "Fixed settings of the potentials' relaxations of a crystal and its competing phases, unless a run says otherwise: BFGS moves the atoms and the cell together, in steps of up to 0.15 Å, until the forces are under 0.003 eV/Å or ten energies in a row lie within 0.04 meV per atom. It stops after 300 steps, or fewer in a cell of over 20 atoms, and has then settled only if its energy moved by under 2 meV per atom in the last fifth of those steps."], "structure": {"cell": {"a": 4.863, "c": 7.907}, "sites": [["Ta", "4f", "1/3", "2/3", 0.0578], ["Fe", "2a", 0, 0, 0], ["Fe", "6h", 0.8307, 0.6614, 0.25]], "relaxed_in": "r²SCAN", "starting_structure": "a calculated one from the Materials Project"}, "values": {"volume_in_a_learned_potential_at_its_own_relaxed_structure_in_Å³_per_atom": 13.41, "formation_energy_in_a_learned_potential_at_its_own_relaxed_structures_in_eV_per_atom": -0.067, "energy_above_competing_phases_in_a_learned_potential_at_its_own_relaxed_structures_in_meV_per_atom": 22}, "notes_on_the_results": {"notes": ["Learned potentials relaxed the crystal again, with its symmetry kept, so the structure and all values here come from their relaxations and not from DFT's. They give no moments and no gap. This is PET-OMATPES's structure.", "Relaxed TaFe₂: space group P6_3/mmc, 12 atoms in the primitive cell, 13.41 Å³ per atom, 12.08 g/cm³", "{\"group\": \"P6_3/mmc\", \"cell\": {\"a\": 4.846, \"c\": 7.91}, \"sites\": [[\"Ta\", \"4f\", \"1/3\", \"2/3\", 0.0596], [\"Fe\", \"2a\", 0, 0, 0], [\"Fe\", \"6h\", 0.8304, 0.6608, 0.25]]}", "Neighbours: Ta has 12 Fe (3 at 2.81, 3 at 2.84 and 6 at 2.85 Å) and 4 Ta (3 at 2.95 and 1 at 3.01 Å). Fe1 has 6 Fe at 2.44 Å and 6 Ta at 2.84 Å [icosahedron]. Fe2 has 6 Fe (2 at 2.38, 2 at 2.44 and 2 at 2.47 Å) and 6 Ta (2 at 2.81 and 4 at 2.85 Å) [icosahedron].", "PET-OMATPES | r²SCAN | P6_3/mmc | 13.41 | −0.067 | 3 | 22", "PET-OMat | PBE | P6_3/mmc | 12.92 | −0.209 | −46 | 1", "MACE-MPA-0 | PBE | P6_3/mmc | 13.15 | −0.201 | −37 | 12", "Each potential's energies are on its own scale. It relaxed the elements too, and the listed phases that were likeliest to compete: 6 compounds of other formulas and 2 other structures of this formula. In PET-OMATPES the energy above these competing phases is 22 meV per atom, which is the height above the lowest other listed structure.", "PET-MAD is left out, since it learned from calculations without spin. Given the above, the following numbers count as no result, and can be far off. PET-MAD gave a volume of 12.43 Å³ per atom, a formation energy of −0.527 eV per atom, a height of −105 meV per atom above the lowest mixture and a height of −10 meV per atom above the formula's lowest other listed structure.", "In each potential, the lowest mixture is 61% TaFe₃ (structure by analogy, space group R3m) and 39% Ta₆Fe₇ (from the Materials Project, space group R-3m), by atoms. In PET-OMATPES, PET-OMat and MACE-MPA-0, the formula's lowest other listed structure is TaFe₂ (structure by analogy, space group Fd-3m). In PET-MAD, it is TaFe₂ (space group P6_3/mmc).", "Relaxing the crystal took 12 steps in PET-OMATPES (from PET-OMat's result), 10 steps in PET-OMat and 10 steps in MACE-MPA-0."]}, "run_times": {"this_calculation": ["The learned potentials MACE-MPA-0, PET-MAD, PET-OMat and PET-OMATPES, relaxation in each, 13 runs: from 11 s (1 atom) to 50 s (39 atoms) on 4 vCPUs (AMD EPYC), summing to 6.8 min."]}}